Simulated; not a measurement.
{"formula": "Y6RhO12", "space_group": "R-3", "property": "relaxed structure and formation energy", "method": {"name": "r²SCAN", "program": "dft", "known_error": "On oxides and halides in our tests, it missed measured formation enthalpies by 0.07 eV per atom and volumes by 1% on average. Its competing phases and elements may have used one too. Put on one zero, their energies agreed within 0.13 meV per atom in nine of ten, but about one magnetic run in fifty ended in another state."}, "notes": ["A learned potential took the relaxation's first steps, and DFT finished it. No distortion of lower symmetry was looked for, except any that an order of spins or orbitals brings, so the crystal may be unstable against one.", "The hull is built from a list of measured and predicted phases of these elements, in the same method. Most of those were relaxed by a learned potential and then loosely by DFT, which in a few left the potential's cell as it was.", "In our tests the cohesive energies of 22 transition metals missed by 0.4 eV per atom on average, and a compound carries its elements' errors in proportion.", "A label such as O1 counts that element's sites, in the structure's order.", "The formation energy is relative to hcp Y (ferromagnetic in r²SCAN, unlike the real metal; the moments lower that metal by about 40 meV per Y atom), fcc Rh and O₂ molecules.", "Our list of phases has no other structure of this formula, so none was compared.", "Its gap is called direct or indirect in the zone of the magnetic cell, which is twice as large as the crystal's primitive cell and folds its bands.", "The calculation leaves out spin–orbit coupling, which is strong on Rh, and can change or remove the moments, and with them the order and any gap.", "r²SCAN can choose the wrong magnetic order, or give one to a crystal that really has none."], "caution": "Some of these results are doubtful; see the notes after them.", "values": {"formation_energy_eV_per_atom": -3.191, "energy_above_hull_meV_per_atom": 30, "cohesive_energy_eV_per_atom": 6.57, "band_gap_eV": 0.66, "gap_is_direct": false, "least_direct_gap_eV": 0.68, "density_g_per_cm3": 5.39, "volume_Å3_per_atom": 13.43, "magnetic_order": "antiferromagnetic", "kind_of_order_is_decided_in_this_method": true, "net_moment_μB_per_formula_unit": 0.0, "dimensions_of_bonding": 3, "is_polar": false, "nearest_neighbours_Å": {"Rh–O": 1.95, "Y–O": 2.18}, "neighbours": {"Y": "7 O at 2.18 to 2.61 Å", "Rh": "6 O at 1.95 Å [RhO₆ octahedron, angles 86 to 94°]", "O1": "4 Y at 2.18 to 2.29 Å", "O2": "1 Rh at 1.95 Å and 3 Y (1 at 2.38, 1 at 2.41 and 1 at 2.61 Å)"}, "shortest_distances_of_other_pairs_Å": {"Y–Y": 3.55, "Y–Rh": 3.56}, "lowest_mixture_of_other_formulas": [{"formula": "Y5Rh2O12", "space_group": "C2/m", "share_of_atoms": 0.5, "formation_energy_eV_per_atom": -2.874, "structure_is_from": "Alexandria"}, {"formula": "Y2O3", "space_group": "Ia-3", "share_of_atoms": 0.461, "formation_energy_eV_per_atom": -3.871, "structure_is_from": "the Materials Project"}, {"formula": "O2", "space_group": "C2/m", "share_of_atoms": 0.04, "formation_energy_eV_per_atom": -0.028, "structure_is_from": "the Materials Project"}], "energy_above_that_mixture_meV_per_atom": 30}, "structure": {"cell": {"a": 9.731, "c": 9.332}, "sites": [["Y", "18f", 0.0438, 0.2559, 0.6445], ["Rh", "3a", 0, 0, 0], ["O", "18f", 0.0331, 0.2243, 0.4013], ["O", "18f", 0.0426, 0.1868, 0.8892]], "relaxed_in": "r²SCAN", "before_relaxation": {"source": "a calculated one from the Alexandria database", "space_group": "R-3", "cell": {"a": 9.834, "c": 9.423}, "sites": [["Y", "18f", 0.0435, 0.2559, 0.6443], ["Rh", "3a", 0, 0, 0], ["O", "18f", 0.0332, 0.2238, 0.4011], ["O", "18f", 0.0414, 0.1885, 0.8888]]}}, "notes_on_the_results": {"notes": ["Through its 7 O, Y shares edges with 8 Y and 1 Rh, and corners with 2 Y and 1 Rh. Through its 6 O, Rh shares edges with 6 Y, and corners with 6 Y.", "The relaxed crystal is itself among the listed phases, one from Alexandria.", "Without a U, the gap in r²SCAN of a compound with moments on an open d shell can be several times too narrow."]}, "run_times": {"relaxation_and_ground_state": ["The learned potential PET-MAD, first guess at the structure, which DFT may not use (19 atoms): 13 s on 4 vCPUs (Intel Xeon).", "r²SCAN single point, 4 runs (19 atoms): from 12 s (54 k-points, light settings) to 19 s (4×4×4 k-mesh, spin-polarised, light settings) on 4 vCPUs (AMD EPYC), summing to 63 s.", "r²SCAN single point, 5 runs (spin-polarised): from 10 s (38 atoms, 3×3×3 k-mesh, light settings) to 44 s (38 atoms, 80 k-points) on 16 vCPUs (AMD EPYC), summing to 1.8 min.", "r²SCAN relaxation (19 atoms, 81 k-points, spin-polarised, 6 steps): 15 s on 16 vCPUs (AMD EPYC).", "r²SCAN single point with band energies, 2 runs (38 atoms, 80 k-points, spin-polarised): 2.0 min (bands at 111 k-points) and 2.3 min (bands at 170 k-points) on 16 vCPUs (AMD EPYC).", "Together these used 1.8 vCPU-hours."]}}